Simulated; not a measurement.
{"subject": "Diffusion of one Ti adatom at an A step (with a square microfacet) of Ir(111)", "series": ["Adatoms at an A step (with a square microfacet) of Ir(111), in which the adatom changes", "Ti adatoms at an A step (with a square microfacet) of metals' close-packed faces, in which the substrate's metal changes"], "substrate": "The cell has Ir₈₀ and one adatom, in 10.84 × 11.18 Å at 90°, and is 24.3 Å high. It was cut from the fcc crystal (a = 3.834 Å in r²SCAN+rVV10), with close-packed rows along x, and its lowest 40 atoms are held. The slab is the vicinal (3 2 2) face, whose straight steps have no kinks and lie only four or five rows apart. The clean slab was relaxed in each semilocal method, also from one random shake, which found nothing lower by over 0.02 eV. No other reconstruction was tried, whatever the real face does.", "method": {"r²SCAN+rVV10": "Plane-wave PAW in the DFT code, with a cutoff of 570 eV (the middle of a smooth one), 3 × 3 k-points centred on Γ, Gaussian smearing of 0.15 eV extrapolated to zero, and a dipole correction. Sites and saddles were run without spin, unless a test of each found a lower magnetic state. Each site and saddle is converged to 0.03 eV/Å on DFT's own forces, and each saddle's DFT curvature along its path is negative or nearly zero, unless a doubt says otherwise. Forces had an SCF tolerance of 1e-6 eV an atom, which is looser than the default. Each energy had the default, and the program's search for lower electronic states.", "PBEsol": "Converged in the same way at its own lattice constant (-0.1%), with a cutoff of 420 eV. r²SCAN+rVV10's points didn't give its barriers, so it had a search of its own, from those paths.", "RPBE": "Converged in the same way at its own lattice constant (+1.4%), with a cutoff of 420 eV. Its points began at r²SCAN+rVV10's, and it had no search of its own for other sites or paths.", "search": "The learned potential PET-MAD-S v1.6.0 and then PET-OMAD-S v1.0.0, corrected to this case's 35 r²SCAN+rVV10 points, proposed the structures. From 18 unlike places it found 8 sites and traced 5 paths between sites, and 3 exchanges with one surface atom, of which DFT followed the lowest if it came within about 0.6 eV of the hops. Every energy here is DFT's, but which sites a saddle joins, and the stability of each point in other directions, rest on that corrected potential.", "left_out": "The energies have no zero-point or thermal part, and no spin–orbit coupling. The cell is neutral, and the surface has no defects but those named."}, "known_errors": ["Against 5 measured barriers along steps, r²SCAN+rVV10's median error is 35% (0.27 eV), and against 10 measured Ehrlich–Schwoebel barriers it is 0.15 eV (120% of their mean size), with 0.68 eV the worst. PBEsol's are 39% and 136%, and RPBE's 30% and 98%. Always guessing the median measured value would err by 18% and 0.05 eV (44%), so both miss our marks. It was noticed afterwards that one measured descent probably counts from a trap at the step's brink. Counted so, r²SCAN+rVV10's median error falls to 0.10 eV (85%), which still misses. Real steps have kinks, at which descent can be easier. On flat faces, mostly of metals, r²SCAN+rVV10's barriers have a median error of 26% against 87 measurements, which misses our mark of 20%.", "Against 26 measured adsorption energies of metal atoms, nearly all on metals, r²SCAN+rVV10's median error is 26% (0.53 eV; always guessing the measured median gives 15%), and it binds too strongly in 21. That misses our mark of 10%.", "A harder search from other starts, begun on another potential, was made for 7 random cases of this sort (1 slower one had not ended, and may do worse). It changed none of 27 barriers by over 0.03 eV, and 1 more had a value in only one of the searches. Rearranged structures are only met by chance, and it met one over 0.1 eV below the usual search's lowest in none of those cases.", "In 4 random cases at steps, one more layer with a finer k-mesh and more vacuum changed barriers by a mean of 0.02 eV (4% of their mean size) and at most 0.05 eV, and adsorption energies by a mean of 0.01 eV (1% or less of their mean size) and at most 0.01 eV. It changed one case's Ehrlich–Schwoebel barriers by more, from +0.09 to -0.06 eV by a hop, and from -0.07 to -0.16 by exchange. Wider terraces weren't tried. "], "meanings": "An adsorption energy is from the clean slab and the free atom, and is negative where the atom binds. The terrace's hop runs along the step, between the first and second rows behind the edge's own. A barrier for descending counts from the lowest site at the brink, or from the terrace's if the brink has none. An Ehrlich–Schwoebel barrier is the descent's saddle less that of the terrace's hop. In an exchange the adatom takes the place of an atom of the edge, and pushes it out to the step's foot. Exchange on the terrace and along the foot isn't covered, though on some (100) faces it is the terrace's easier move.", "energies_eV": {"barrier for hopping on the terrace": {"r²SCAN+rVV10": 0.427, "PBEsol": 0.422, "RPBE": 0.393}, "barrier for hopping along the step's foot": {"r²SCAN+rVV10": 0.722, "PBEsol": 0.726, "RPBE": 0.69}, "barrier for descending by a hop": {"r²SCAN+rVV10": 0.766, "RPBE": 0.693}, "Ehrlich–Schwoebel barrier, by a hop": {"r²SCAN+rVV10": 0.525, "RPBE": 0.437}, "barrier for descending by exchange": {"r²SCAN+rVV10": 0.84, "PBEsol": 0.913, "RPBE": 0.762}, "Ehrlich–Schwoebel barrier, by exchange": {"r²SCAN+rVV10": 0.599, "PBEsol": 0.614, "RPBE": 0.506}, "energy at the step's foot, from the terrace": {"r²SCAN+rVV10": -1.24, "PBEsol": -1.214, "RPBE": -1.058}, "adsorption energy at the step's foot": {"r²SCAN+rVV10": -7.752, "PBEsol": -8.457, "RPBE": -7.232}}, "not_found": ["PBEsol has no barrier for descending by a hop, as it didn't converge on a saddle at the top of the path."], "agreement_between_methods": ["The barrier for hopping along the step's foot spans 0.036 eV among these 3 methods, or 5% of their mean size.", "The adsorption energy at the step's foot spans 1.225 eV among these 3 methods, or 16% of their mean size.", "Of descent by a hop and descent by exchange, descent by a hop is lower in r²SCAN+rVV10 and RPBE.", "They agree on the sign of each energy that more than one of them gives."], "rates_per_second": {"about": "At 25, 100, 250 and 400 °C, for crossing one copy of that saddle from the site that its barrier counts from, by transition-state theory with no tunnelling or recrossing. Every method takes r²SCAN+rVV10's prefactors, which treat the adatom alone, on a held slab, as a quantum harmonic oscillator. The prefactors haven't been checked against measurements, and an error of 0.1 eV in a barrier changes a rate 49-fold at 25 °C and 5.6-fold at 400 °C.", "hopping on the terrace": {"prefactor": "3.8e12, 3.8e12, 3.8e12, 3.8e12 (from vibrations of 4.5, 4.6 and 10.2 THz at the site, and 5.5 and 10.0 THz across the saddle)", "r²SCAN+rVV10": "2.3e5, 6.5e6, 2.9e8, 2.4e9", "PBEsol": "2.8e5, 7.6e6, 3.2e8, 2.6e9", "RPBE": "8.7e5, 1.9e7, 6.2e8, 4.3e9", "fastest_over_slowest": "3.8, 2.9, 2.1, 1.8"}, "hopping along the step's foot": {"prefactor": "4.7e12, 4.6e12, 4.6e12, 4.6e12 (from vibrations of 4.5, 4.6 and 8.8 THz at the site, and 4.3 and 9.4 THz across the saddle)", "r²SCAN+rVV10": "2.9e0, 8.2e2, 5.1e5, 1.8e7", "PBEsol": "2.5e0, 7.2e2, 4.7e5, 1.7e7", "RPBE": "1.0e1, 2.2e3, 1.0e6, 3.1e7", "fastest_over_slowest": "4.1, 3.1, 2.2, 1.9"}, "descending by a hop": {"prefactor": "3.6e12, 3.6e12, 3.6e12, 3.6e12 (from vibrations of 4.3, 4.4 and 10.0 THz at the site, and 5.4 and 9.9 THz across the saddle)", "r²SCAN+rVV10": "4.1e-1, 1.6e2, 1.5e5, 6.6e6", "RPBE": "7.0e0, 1.6e3, 7.5e5, 2.3e7", "fastest_over_slowest": "17, 9.7, 5, 3.5"}, "descending by exchange": {"prefactor": "3.8e12, 3.8e12, 3.8e12, 3.8e12 (assumed to be that for hopping on the terrace, so these rates may be tenfold off or more)", "r²SCAN+rVV10": "2.4e-2, 1.7e1, 3.0e4, 1.9e6", "PBEsol": "1.4e-3, 1.8e0, 6.0e3, 5.5e5", "RPBE": "5.0e-1, 1.9e2, 1.7e5, 7.4e6", "fastest_over_slowest": "3.6e2, 1.1e2, 28, 14"}}, "sites_and_saddles_in_r²SCAN+rVV10": {"terrace site": {"nearest_neighbours_A": "1 Ir at 2.36, 2 Ir at 2.37", "distance_beyond_the_edge's_row_A": -3.01, "height_over_the_edge's_row_A": 1.83, "most_displaced_atom_of_the_slab": "Ir, by 0.12 Å", "adatom's_Bader_charge_e": 1.34, "adatom's_Hirshfeld_moment_muB": 0.0, "change_in_the_work_function_eV": -0.98, "atoms_around_the_adatom_A": "Ti 0.00 0.00 0.00; Ir 0.00 1.27 -1.99; Ir 1.43 -1.14 -1.52; Ir -1.43 -1.14 -1.52; Ir 0.00 -3.34 -1.19; Ir 2.73 1.18 -2.04; Ir -2.73 1.18 -2.05; Ir 0.00 -0.78 -3.89"}, "saddle on the terrace": {"energy_over_the_terrace_site_eV": 0.427, "nearest_neighbours_A": "2 Ir at 2.29", "distance_beyond_the_edge's_row_A": -3.46, "height_over_the_edge's_row_A": 1.87, "most_displaced_atom_of_the_slab": "Ir, by 0.13 Å", "adatom's_Bader_charge_e": 1.34, "adatom's_Hirshfeld_moment_muB": 0.0, "change_in_the_work_function_eV": -0.99, "adatom's_rough_share_of_the_motion_along_the_path": 0.93, "atoms_around_the_adatom_A": "Ti 0.00 0.00 0.00; Ir -0.82 0.84 -1.96; Ir 0.64 -1.63 -1.48; Ir 1.92 0.74 -1.90; Ir -2.14 -1.54 -1.49; Ir 3.31 -1.56 -1.54; Ir 0.58 3.08 -2.47; Ir -0.79 -3.79 -1.15; Ir -0.78 -1.23 -3.84; Ir -3.51 0.74 -2.00"}, "site at the brink": {"energy_over_the_terrace_site_eV": 0.186, "nearest_neighbours_A": "2 Ir at 2.36, 1 Ir at 2.39", "distance_beyond_the_edge's_row_A": -0.64, "height_over_the_edge's_row_A": 1.81, "most_displaced_atom_of_the_slab": "Ir, by 0.11 Å", "adatom's_Bader_charge_e": 1.29, "adatom's_Hirshfeld_moment_muB": 0.0, "change_in_the_work_function_eV": -1.01, "atoms_around_the_adatom_A": "Ti 0.00 0.00 0.00; Ir 1.41 -1.04 -1.58; Ir -1.41 -1.04 -1.58; Ir 0.00 1.31 -1.99; Ir -2.72 1.23 -2.04; Ir 2.72 1.23 -2.04; Ir 0.00 -0.81 -3.86"}, "saddle of the descent by a hop": {"energy_over_the_terrace_site_eV": 0.952, "nearest_neighbours_A": "2 Ir at 2.25", "distance_beyond_the_edge's_row_A": 0.8, "height_over_the_edge's_row_A": 1.65, "most_displaced_atom_of_the_slab": "Ir, by 0.10 Å", "adatom's_Bader_charge_e": 1.23, "adatom's_Hirshfeld_moment_muB": 0.0, "change_in_the_work_function_eV": -1.22, "adatom's_rough_share_of_the_motion_along_the_path": 0.98, "atoms_around_the_adatom_A": "Ti 0.00 0.00 0.00; Ir 1.41 0.43 -1.70; Ir -1.41 0.43 -1.70; Ir 0.00 2.66 -2.16; Ir 1.36 -1.64 -3.42; Ir -1.36 -1.64 -3.42; Ir 0.00 0.63 -4.01"}, "saddle of the descent by exchange": {"energy_over_the_terrace_site_eV": 1.026, "nearest_neighbours_A": "1 Ir at 2.26, 1 Ir at 2.38, 1 Ir at 2.64", "distance_beyond_the_edge's_row_A": -0.66, "height_over_the_edge's_row_A": 1.34, "most_displaced_atom_of_the_slab": "Ir, by 1.16 Å, with its neighbours 1 Ti at 2.26, 1 Ir at 2.46, 1 Ir at 2.47 Å", "adatom's_Bader_charge_e": 1.38, "adatom's_Hirshfeld_moment_muB": 0.01, "cell's_moment_muB": 0.41, "change_in_the_work_function_eV": -0.72, "adatom's_rough_share_of_the_motion_along_the_path": 0.33, "atoms_around_the_adatom_A": "Ti 0.00 0.00 0.00; Ir 0.87 -1.89 -0.89; Ir -1.06 1.41 -1.61; Ir 1.67 1.36 -1.54; Ir -2.30 -0.93 -1.13; Ir 3.13 -0.89 -1.12; Ir -1.04 -0.70 -3.39; Ir 1.65 -0.72 -3.33; Ir 0.32 3.60 -2.04; Ir 0.32 1.60 -3.86"}, "site at the step's foot": {"energy_over_the_terrace_site_eV": -1.24, "nearest_neighbours_A": "2 Ir at 2.45, 2 Ir at 2.61, 1 Ir at 2.72", "distance_beyond_the_edge's_row_A": 2.26, "height_over_the_edge's_row_A": -0.02, "most_displaced_atom_of_the_slab": "Ir, by 0.09 Å", "adatom's_Bader_charge_e": 1.47, "adatom's_Hirshfeld_moment_muB": 0.0, "change_in_the_work_function_eV": -0.48, "atoms_around_the_adatom_A": "Ti 0.00 0.00 0.00; Ir -1.38 0.11 -2.02; Ir 1.38 0.11 -2.02; Ir -1.35 2.19 -0.40; Ir 1.36 2.19 -0.40; Ir 0.00 -2.15 -1.66; Ir 0.00 2.42 -2.65; Ir -2.72 -2.16 -1.74; Ir 2.72 -2.16 -1.74"}, "saddle along the step's foot": {"energy_over_the_terrace_site_eV": -0.518, "nearest_neighbours_A": "1 Ir at 2.29, 1 Ir at 2.46", "distance_beyond_the_edge's_row_A": 2.85, "height_over_the_edge's_row_A": -0.21, "most_displaced_atom_of_the_slab": "Ir, by 0.13 Å", "adatom's_Bader_charge_e": 1.44, "adatom's_Hirshfeld_moment_muB": 0.0, "change_in_the_work_function_eV": -0.5, "adatom's_rough_share_of_the_motion_along_the_path": 0.96, "atoms_around_the_adatom_A": "Ti 0.00 0.00 0.00; Ir -0.37 0.80 -2.12; Ir 1.05 -1.56 -1.59; Ir -1.71 -1.53 -1.58; Ir -0.35 2.76 -0.35; Ir 2.37 0.72 -1.97; Ir 2.34 2.81 -0.34; Ir -3.09 0.73 -2.02; Ir -0.35 -3.87 -1.20; Ir 1.00 3.03 -2.58; Ir -0.36 -1.23 -3.96; Ir -3.07 2.82 -0.35"}}, "clean_surface": {"work_function_eV": {"r²SCAN+rVV10": 5.49, "PBEsol": 5.48, "RPBE": 5.22}}, "free_atom": {"moment_muB": {"r²SCAN+rVV10": 4.0, "PBEsol": 4.0, "RPBE": 3.7}, "note": "Each is that method's lowest state, while the real atom has 2 unpaired electrons (by ASE's table)."}, "run_times": ["r²SCAN+rVV10 relaxation of a bulk metal in the DFT code (1 atoms): 12 s on 8 vCPUs (AMD EPYC).", "r²SCAN+rVV10 relaxation of a clean slab (80 atoms): 1,100 s on 16 vCPUs (AMD EPYC).", "search for sites and paths on the learned potential PET-MAD-S v1.6.0 (81 atoms): 536 s on 8 vCPUs (Intel Xeon).", "r²SCAN+rVV10 single points that steer the search in the DFT code, 7 runs (81 atoms): 11 to 28 s each on one H100.", "search for sites and paths on the learned potential PET-OMAD-S v1.0.0, corrected to the DFT points so far, 9 runs (81 atoms): 114 to 365 s each on 8 vCPUs (AMD EPYC, Intel Xeon).", "r²SCAN+rVV10 points that settle a minimum, and its search for lower states, in the DFT code, 4 runs (81 atoms): 63 to 78 s each on one H100.", "r²SCAN+rVV10 points that settle a saddle, and its search for lower states, in the DFT code, 4 runs (81 atoms): 65 to 122 s each on one H100.", "r²SCAN+rVV10 single point of a clean slab, with the search for lower states, in the DFT code (80 atoms): 826 s on 16 vCPUs (AMD EPYC).", "r²SCAN+rVV10 states of a free atom in the DFT code (1 atoms): 54 s on 8 vCPUs (AMD EPYC).", "r²SCAN+rVV10 single points for the adatom's vibrations in the DFT code, 6 runs (81 atoms): 28 to 43 s each on one H100.", "PBEsol relaxation of a bulk metal in the DFT code (1 atoms): 8 s on 8 vCPUs (AMD EPYC).", "PBEsol relaxation of a clean slab, 2 runs (80 atoms): 39 to 290 s each on 16 vCPUs (AMD EPYC).", "PBEsol single point of a clean slab, with the search for lower states, in the DFT code (80 atoms): 305 s on 16 vCPUs (AMD EPYC).", "PBEsol states of a free atom in the DFT code (1 atoms): 24 s on 8 vCPUs (AMD EPYC).", "PBEsol points that settle a minimum, and its search for lower states, in the DFT code, 4 runs (81 atoms): 30 to 38 s each on one H100.", "PBEsol points that settle a saddle, and its search for lower states, in the DFT code, 7 runs (81 atoms): 35 to 68 s each on one H100.", "PBEsol single points that steer the search in the DFT code, 2 runs (81 atoms): 13 to 15 s each on one H100.", "RPBE relaxation of a bulk metal in the DFT code (1 atoms): 9 s on 8 vCPUs (AMD EPYC).", "RPBE relaxation of a clean slab, 2 runs (80 atoms): 39 to 423 s each on 16 vCPUs (AMD EPYC).", "RPBE single point of a clean slab, with the search for lower states, in the DFT code (80 atoms): 300 s on 16 vCPUs (AMD EPYC).", "RPBE states of a free atom in the DFT code (1 atoms): 65 s on 8 vCPUs (AMD EPYC).", "RPBE points that settle a minimum, and its search for lower states, in the DFT code, 3 runs (81 atoms): 32 to 39 s each on one H100.", "RPBE points that settle a saddle, and its search for lower states, in the DFT code, 4 runs (81 atoms): 34 to 54 s each on one H100."]}